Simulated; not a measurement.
{"conductor": "RuAl (CsCl type)", "grain_boundary": "asymmetric 26.5° boundary (7 -12 4)/(-13 -6 2) (Σ19)", "series": ["Asymmetric high-angle grain boundaries in RuAl (CsCl type)", "The asymmetric 26.5° boundary (7 -12 4)/(-13 -6 2) (Σ19) in cubic conductors"], "method_of_the_energies": "Plane-wave PAW DFT in our DFT code, at 0 K, without vibrations or spin–orbit coupling. The periodic cell has 294 atoms, and two boundaries about 15 Å apart, which an inversion makes alike. r²SCAN relaxed its atoms (to 0.015 eV/Å, on a coarser mesh, and without the program's test for saddles) and its third vector. The energies are single points on a mesh of 16 k-points in the whole zone, in a single layer along the normal, with a Gaussian smearing of 0.15 eV extrapolated to none, and with the search for lower electronic states on. Those in PBEsol and RPBE are on r²SCAN's structures, scaled evenly to each method's own bulk volume. The plane waves fade out smoothly around 450 eV in r²SCAN, 450 eV in PBEsol and 450 eV in RPBE. The boundary's energy is the excess over the perfect crystal, on the same k-points in the plane, so that much of their error cancels.", "method_of_the_resistance": "Landauer transmission at zero bias between two semi-infinite perfect crystals, from plane-wave PAW DFT in our DFT code, in r²SCAN, PBEsol and LAK (the meta-GGA of Lebeda, Aschebrock and Kümmel), all on one structure. The junction's potential comes from a slab of 438 atoms, with about 15 Å or more of each crystal, k-points that span 38 Å or more, a Gaussian smearing of 0.1 eV and no search for lower electronic states. Each crystal's potential comes from a bulk run of its own. The plane waves fade out smoothly around 450 eV in r²SCAN, 360 eV in PBEsol and 570 eV in LAK. The conductance per area, G, is averaged over the electrons' energies at 300 K, with the atoms at rest, and is summed over 42 inequivalent k-points in r²SCAN, on a fixed mesh of 10×8. With G₁ and G₂ the perfect crystals' ballistic conductances, the specific resistance is 1/G − (1/G₁ + 1/G₂)/2, a formula that takes the arriving electrons' directions to be randomised. 1 fΩ m² is 10⁻¹⁵ Ω m². The junction is one boundary of the periodic cell, cut midway to the next on each side, and not relaxed again. The program's second, refined self-consistent run was left out.", "structure_found_by": "Learned potentials only proposed the structures. 4 independent searches, and one more from their best, made 10,508 trials on the learned NEP89 and PET-MAD-XS, many with annealing, that varied the grains' slide and the boundary's number of atoms, and exchanged unlike atoms, at the crystal's own composition. The learned PET-MAD ranked the best, and another learned potential annealed the lowest again. r²SCAN relaxed 14 candidates, and this is the lowest that ended soundly, as the relaxation's mesh ranked them. No larger repeat was tried, and the search kept the boundary to a layer about 10 Å thick.", "tests": "These tests began from our usual meshes, which have a single layer of k-points along the normal. We tested one randomly drawn high-angle boundary in each of nine conductors, in r²SCAN. Grains about 1.7 times as thick changed the energy by at most 3%. Outside MoSi2, they changed the resistance by 4% in Cu and by under 2% in the rest. In six, 18 Å of each crystal in place of 11, and a finer sum over k-points, each changed the resistance by under 1%. MoSi2's changed by 7% with a longer slab and by 2% with a finer sum. Searches twice as long, from other seeds, changed the energy by at most 1.9% for eight boundaries in elemental metals and eight in compounds, but two of their resistances by 5 and 9%. For one boundary each in CoAl, RhAl, IrAl, NiSi and NiSi2, 22 Å of each crystal in place of 15 changed the resistance by at most 0.4%, though a crystal's potential had strayed by up to 0.5 eV. On 15 ordered grain boundaries in 11 conductors, 25 Å of each crystal in the slab changed the resistance by at most 0.5%. As a second code, SIESTA with TBtrans repeated 21 of our smaller general boundaries and faults in PBEsol, on the same structures and by the same formula. Of those, 9 had guests, and all were drawn at random. Our DFT code's whole resistance differed from SIESTA's by a median 0.9%, and by at most 19%.", "lab_check": "We found no usable measurement of the resistance of a boundary or fault in such a compound. On elemental metals' clean boundaries this method missed its lab check, as in earlier studies, since real polycrystals resisted up to several times as much. These energies haven't been compared with measurements.", "geometry": {"chosen": "At random, from the boundaries with unlike planes on the two sides that fit a small periodic cell, are turned by over 15° and lie over 10° from a symmetric one, leaving out those near Σ3 to Σ11. It stands for a general boundary, but isn't a draw from a real film's.", "lower grain": {"plane": "(7 -12 4)", "along_x": "[0 -1 -3]"}, "upper grain": {"plane": "(-13 -6 2)", "along_x": "[0 -1 -3]"}, "disorientation_deg": 26.5, "that_smallest_equivalent_rotation's_axis_from_the_boundary's_normal_deg": 22, "sigma": 19, "largest_strain_of_either_grain_in_the_plane_percent": 0.0, "r²SCAN_lattice_constants_A": [2.983, 2.983, 2.983]}, "doubts": ["Some of these results are doubtful; see the notes after them."], "energy_J_m2": {"r²SCAN": 1.31, "PBEsol": 1.3, "RPBE": 1.16}, "resistance": {"r²SCAN": {"specific_resistance_fOhm_m2": 1.31, "conductance_per_fOhm_m2": 0.4873, "perfect_crystal's_ballistic_conductance_per_fOhm_m2": {"lower grain": 1.35, "upper grain": 1.33}, "percent_of_channels_reflected": {"lower grain": 64.0, "upper grain": 63.3}, "percent_that_must_reflect_for_want_of_a_channel_at_the_same_wavevector_of_this_cell": {"lower grain": 4.0, "upper grain": 2.0}, "change_in_the_resistance_on_every_other_k_point_percent": 0.5}, "PBEsol": {"specific_resistance_fOhm_m2": 1.23, "conductance_per_fOhm_m2": 0.507, "perfect_crystal's_ballistic_conductance_per_fOhm_m2": {"lower grain": 1.36, "upper grain": 1.34}, "percent_of_channels_reflected": {"lower grain": 62.8, "upper grain": 62.1}, "percent_that_must_reflect_for_want_of_a_channel_at_the_same_wavevector_of_this_cell": {"lower grain": 4.0, "upper grain": 3.0}, "change_in_the_resistance_on_every_other_k_point_percent": 0.1}, "LAK": {"specific_resistance_fOhm_m2": 1.4, "conductance_per_fOhm_m2": 0.4664, "perfect_crystal's_ballistic_conductance_per_fOhm_m2": {"lower grain": 1.35, "upper grain": 1.33}, "percent_of_channels_reflected": {"lower grain": 65.5, "upper grain": 64.9}, "percent_that_must_reflect_for_want_of_a_channel_at_the_same_wavevector_of_this_cell": {"lower grain": 4.0, "upper grain": 3.0}, "change_in_the_resistance_on_every_other_k_point_percent": 0.4}}, "its_range_across_methods_as_percent_of_their_mean": 12.7, "resistivity_that_one_such_boundary_across_a_line_every_10_nm_would_add_uOhm_cm": {"r²SCAN": 13.1, "PBEsol": 12.3, "LAK": 14.0}, "resistance_over_that_of_a_wall_that_scatters_every_electron_at_random": {"r²SCAN": 1.8, "PBEsol": 1.7, "LAK": 1.9}, "copper_by_the_same_methods": {"of": "the same boundary", "specific_resistance_fOhm_m2": {"r²SCAN": 0.187, "PBEsol": 0.186, "LAK": 0.19}, "this_one's_over_that": {"r²SCAN": 7.0, "PBEsol": 6.6, "LAK": 7.4}}, "another_form_of_this_boundary": {"about": "In r²SCAN, the next form, as the relaxation's mesh ranked them.", "energy_J_m2": 1.32, "specific_resistance_fOhm_m2": 1.24}, "the_boundary": {"about": "In r²SCAN, against the perfect crystal with as many atoms. An atom is disturbed if its dozen or so nearest neighbours lie, as a root mean square, over 0.26 Å from their places on either side, where one of the wrong element counts as missing.", "repeat's_area_A2": 128.6, "excess_volume_A3_per_A2": 0.25, "disturbed_atoms_per_nm2": 36.5, "thickness_of_their_layer_A": 5.0, "change_in_pairs_within_2.78_A_per_nm2": {"Al–Al": 6.2, "Al–Ru": -27.2, "Ru–Ru": 12.4}, "shortest_distances_A": {"Al–Al": {"here": 2.57, "in_the_bulk": 2.98}, "Al–Ru": {"here": 2.39, "in_the_bulk": 2.58}, "Ru–Ru": {"here": 2.4, "in_the_bulk": 2.98}}, "roomiest_hole's_distance_to_its_atoms_A": {"here": 2.07, "in_the_bulk": 1.67}}, "structure": {"repeat_in_the_plane_A": [[9.4332, 0.0, 0.0], [0.9433, 13.6374, 0.0]], "lower_crystal": {"fills_the_heights_below_A": -0.052, "vectors_A": [[9.4332, 0.0, 0.0], [0.9433, 13.6374, 0.0], [3.7733, -3.5235, 0.2063]], "atoms_A": [["Ru", 6.603, -1.762, 0.103], ["Al", 4.717, 0.0, 0.0]]}, "atoms_between_A": [["Al", 4.717, 0.0, 0.0], ["Ru", 7.537, 11.871, 0.104], ["Al", 9.432, 10.11, 0.197], ["Ru", 1.892, 8.355, 0.298], ["Al", 3.784, 6.589, 0.4], ["Ru", 5.663, 4.824, 0.515], ["Al", 7.538, 3.061, 0.643], ["Ru", 9.433, 1.305, 0.729], ["Al", 2.849, 13.183, 0.796], ["Ru", 4.721, 11.416, 0.924], ["Al", 6.598, 9.648, 1.033], ["Ru", 8.488, 7.891, 1.143], ["Al", 0.958, 6.131, 1.221], ["Ru", 2.837, 4.368, 1.337], ["Al", 4.724, 2.608, 1.457], ["Ru", 6.595, 0.841, 1.57], ["Al", 9.424, 12.716, 1.647], ["Ru", 1.893, 10.962, 1.727], ["Al", 3.778, 9.2, 1.853], ["Ru", 5.662, 7.433, 1.976], ["Al", 7.534, 5.664, 2.074], ["Ru", 9.429, 3.915, 2.177], ["Al", 1.899, 2.163, 2.264], ["Ru", 3.777, 0.393, 2.389], ["Al", 6.589, 12.259, 2.489], ["Ru", 8.482, 10.495, 2.567], ["Al", 0.956, 8.749, 2.67], ["Ru", 2.85, 6.98, 2.769], ["Al", 4.728, 5.205, 2.881], ["Ru", 6.606, 3.444, 3.025], ["Al", 8.473, 1.695, 3.123], ["Ru", 1.901, 13.576, 3.142], ["Al", 3.777, 11.812, 3.301], ["Ru", 5.657, 10.035, 3.41], ["Al", 7.536, 8.285, 3.54], ["Ru", 9.438, 6.518, 3.569], ["Al", 1.902, 4.778, 3.709], ["Ru", 3.784, 2.994, 3.83], ["Al", 5.658, 1.241, 3.979], ["Ru", 8.467, 13.107, 4.021], ["Al", 0.946, 11.36, 4.077], ["Ru", 2.844, 9.603, 4.22], ["Al", 4.719, 7.84, 4.371], ["Ru", 6.594, 6.055, 4.457], ["Al", 8.456, 4.304, 4.58], ["Ru", 0.934, 2.589, 4.611], ["Al", 2.792, 0.796, 4.765], ["Ru", 5.635, 12.661, 4.875], ["Al", 7.505, 10.889, 4.932], ["Ru", 9.445, 9.173, 5.026], ["Al", 1.911, 7.396, 5.089], ["Ru", 3.805, 5.602, 5.242], ["Al", 5.683, 3.825, 5.409], ["Al", 0.032, 0.348, 5.411], ["Ru", 7.549, 2.066, 5.587], ["Ru", 2.785, 12.206, 5.672], ["Al", 4.702, 10.439, 5.765], ["Al", 8.481, 6.921, 5.848], ["Ru", 6.592, 8.671, 5.992], ["Ru", 0.919, 5.225, 6.079], ["Al", 2.806, 3.409, 6.149], ["Ru", 4.645, 1.624, 6.388], ["Al", 7.463, 13.51, 6.402], ["Ru", 9.378, 11.827, 6.473], ["Al", 1.891, 10.026, 6.565], ["Ru", 3.734, 8.272, 6.789], ["Al", 5.6, 6.475, 6.793], ["Al", 9.442, 3.079, 6.937], ["Ru", 7.506, 4.726, 7.161], ["Al", 4.535, 13.121, 7.171], ["Ru", 1.737, 1.263, 7.176], ["Al", 8.438, 9.69, 7.254], ["Ru", 6.566, 11.351, 7.413], ["Al", 2.799, 6.064, 7.42], ["Ru", 0.918, 7.847, 7.473], ["Ru", 4.801, 4.213, 7.816], ["Ru", 8.648, 0.636, 7.843], ["Al", 6.508, 2.177, 7.917], ["Al", 1.861, 12.368, 8.006], ["Ru", 3.951, 10.9, 8.231], ["Ru", 7.96, 7.377, 8.316], ["Al", 5.604, 8.773, 8.416], ["Al", 9.56, 5.381, 8.501], ["Ru", 2.191, 3.978, 8.571], ["Al", 3.714, 1.86, 8.809], ["Ru", 8.501, 12.215, 8.951], ["Al", 2.748, 8.877, 9.1], ["Ru", 6.347, 5.918, 9.323], ["Ru", 5.763, 13.14, 9.329], ["Al", 0.807, 2.23, 9.442], ["Ru", 3.888, 6.606, 9.516], ["Al", 9.449, 9.914, 9.651], ["Al", 7.51, 3.694, 9.739], ["Ru", 1.996, 0.1, 9.756], ["Ru", 0.775, 7.516, 10.0], ["Al", 6.505, 10.805, 10.018], ["Ru", 8.199, 1.092, 10.178], ["Al", 4.51, 4.261, 10.3], ["Ru", 7.422, 8.41, 10.465], ["Ru", 5.67, 2.032, 10.493], ["Al", 3.821, 11.602, 10.559], ["Al", 1.906, 5.286, 10.691], ["Ru", 4.673, 9.237, 10.788], ["Al", 0.936, 12.443, 10.834], ["Ru", 2.738, 2.755, 11.083], ["Al", 8.433, 6.086, 11.084], ["Al", 7.454, 13.246, 11.24], ["Ru", 1.891, 10.063, 11.251], ["Ru", 9.411, 3.698, 11.345], ["Al", 5.56, 6.96, 11.537], ["Al", 3.762, 0.501, 11.595], ["Ru", 8.441, 10.944, 11.668], ["Al", 2.79, 7.721, 11.763], ["Ru", 6.54, 4.611, 11.865], ["Al", 0.852, 1.289, 11.969], ["Ru", 5.63, 11.809, 12.167], ["Al", 9.38, 8.614, 12.227], ["Ru", 3.722, 5.4, 12.377], ["Al", 7.479, 2.271, 12.418], ["Ru", 2.777, 12.644, 12.565], ["Al", 6.513, 9.474, 12.675], ["Ru", 0.889, 6.266, 12.749], ["Al", 4.673, 3.039, 12.797], ["Ru", 9.366, 13.511, 12.92], ["Al", 3.736, 10.295, 13.056], ["Ru", 7.494, 7.134, 13.183], ["Al", 1.816, 3.905, 13.236], ["Ru", 5.62, 0.729, 13.336], ["Al", 0.883, 11.145, 13.441], ["Ru", 4.633, 7.968, 13.598], ["Al", 8.438, 4.756, 13.638], ["Ru", 2.766, 1.56, 13.746], ["Al", 7.511, 12.002, 13.882], ["Ru", 1.834, 8.81, 13.956], ["Al", 5.617, 5.621, 14.099], ["Ru", 9.375, 2.421, 14.129], ["Al", 4.663, 12.874, 14.301], ["Ru", 8.432, 9.659, 14.378], ["Al", 2.762, 6.475, 14.531], ["Ru", 6.538, 3.274, 14.565], ["Al", 0.876, 0.09, 14.71], ["Ru", 5.593, 10.515, 14.814], ["Al", 9.393, 7.328, 14.927], ["Ru", 3.705, 4.11, 14.994], ["Al", 7.508, 0.923, 15.089], ["Ru", 2.759, 11.364, 15.217], ["Al", 6.542, 8.173, 15.342], ["Ru", 0.885, 4.967, 15.417]], "upper_crystal": {"fills_the_heights_above_A": 15.469, "vectors_A": [[-9.4332, 0.0, 0.0], [-0.9433, -13.6374, 0.0], [-1.8866, -6.3946, 0.2063]], "atoms_A": [["Ru", 0.885, 4.967, 15.417], ["Al", -1.001, 4.772, 13.663]]}}, "notes_on_the_results": {"doubts": ["In r²SCAN another form, within 0.01 J/m² of this one, resists 5% less."]}, "run_times": ["r²SCAN relaxation of the bulk, in our DFT code (2 atoms): 8 s on 16 vCPUs (AMD EPYC).", "search for the boundary's low forms, on the learned potentials NEP89, PET-MAD-XS and PET-MAD, 5 runs: 7,277 to 7,342 s each on 32 vCPUs (AMD EPYC, Intel Xeon).", "anneals by molecular dynamics, and relaxations with a learned potential, and not DFT, 3 runs (292 to 300 atoms): 540 to 692 s each on one shared H100.", "r²SCAN relaxation of a form of the boundary, in our DFT code, 14 runs (292 to 318 atoms): 257 to 1,343 s each on 16 vCPUs (AMD EPYC 9755, Intel Xeon, Intel Xeon 6975P-C).", "r²SCAN single points of the grains' perfect crystals, in our DFT code (2 atoms): 7 s on 16 vCPUs (AMD EPYC).", "r²SCAN single point of the bicrystal, in our DFT code, 2 runs (294 to 300 atoms): 136 to 144 s each on one H100.", "r²SCAN single points of the grains' perfect crystals, in our DFT code (2 atoms): 24 s on one H100.", "PBEsol relaxation of the bulk, in our DFT code (2 atoms): 6 s on 16 vCPUs (AMD EPYC).", "PBEsol single point of the bicrystal, in our DFT code (294 atoms): 57 s on one H100.", "PBEsol single points of the grains' perfect crystals, in our DFT code (2 atoms): 13 s on one H100.", "RPBE relaxation of the bulk, in our DFT code (2 atoms): 6 s on 16 vCPUs (AMD EPYC).", "RPBE single point of the bicrystal, in our DFT code (294 atoms): 63 s on one H100.", "RPBE single points of the grains' perfect crystals, in our DFT code (2 atoms): 30 s on one H100.", "r²SCAN transmission in our DFT code, 2 runs (438 to 441 atoms): 302 to 314 s each on one H100.", "PBEsol transmission in our DFT code (438 atoms): 272 s on one H100.", "LAK transmission in our DFT code (438 atoms): 779 s on one H100."]}